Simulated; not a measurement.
{"formula": "Sc3Pt4In", "space_group": "Pmma", "property": "optical response and colour of a metal", "method": {"name": "r²SCAN", "program": "dft", "known_error": "In our tests on 21 metals, its reflectance near 633 nm missed the measured one by 4 percentage points in the median, but by 19 to 28 in copper, TiN and AuAl₂, and in an earlier test by 38 in VN."}, "notes": ["The spectrum is that of independent particles, without local fields or spin–orbit coupling. The free electrons' damping isn't calculated, but taken as 0.1 eV. The transitions between bands are smeared by 0.1 eV, and their lifetimes, which would smooth peaks and dips, are left out.", "A reflectance is a flat surface's at normal incidence, and the colour is that of its mirror reflection in daylight. They and ε are means over polarisations. The film is free-standing and has that mean ε, and the sunlight is AM1.5G. The sphere is far smaller than the wavelength, and a value for a range is a mean over photon energy. The dip is the lowest clear local minimum from 390 to 750 nm, and its place is only rough.", "The lowest plasmon is taken as the first energy at which ε₁ rises through zero with an ε₂ under 2, or under 5 if that zero is sharp. The strongest peak of energy loss can lie far higher. Over 8 eV ε₁ often grazes zero, so the plasmon can be many eV wide, and another zero could have counted. Its energy hasn't been tested against measurement."], "structure": {"cell": {"a": 9.265, "b": 6.573, "c": 4.641}, "sites": [["Sc", "2a", 0, 0, 0], ["Sc", "2e", 0.25, 0, 0.4848], ["Sc", "2f", 0.25, 0.5, 0.4831], ["Pt", "4h", 0, 0.2404, 0.5], ["Pt", "4k", 0.25, 0.2417, 0.9751], ["In", "2b", 0, 0.5, 0]], "relaxed_in": "r²SCAN", "starting_structure": "a calculated one from the Alexandria database"}, "values": {"unscreened_plasma_energy_of_free_electrons_eV": 5.59, "least_unscreened_plasma_energy_over_polarisations_eV": 5.01, "polarisation_of_plasmon_and_onset": "along b", "lowest_plasmon_eV": 11.98, "interband_onset_eV": null, "reflectance_percent": {"450 nm": 27, "550 nm": 44, "633 nm": 66, "650 nm": 69}, "permittivity_at_633_nm": {"ε1": -7.1, "ε2": 6.1}, "dip_in_reflectance": {"wavelength_nm": 440, "reflectance_percent": 27}, "interband_ε2": {"0.5 eV": 97, "0.75 eV": 45, "1 eV": 33, "1.25 eV": 16, "1.5 eV": 9.1, "2 eV": 5.5, "3 eV": 6.2, "5 eV": 13}, "plasmonic_quality_−ε1/ε2_at_633_nm": 1.2, "colour_CIELAB": {"L*": 74, "a*": 11, "b*": 24, "C*": 26}, "sunlight_absorbed_by_an_opaque_piece_percent": 34, "daylight_through_a_10_nm_film_percent": 55, "width_of_hyperbolic_range_eV": 0.0, "absorption_of_a_small_sphere_in_water_um2_per_um3": {"400 to 700 nm": 29, "700 to 1350 nm": 3.7}, "mean_interband_ε2_from_800_to_2500_nm": 34}, "ground_state": {"method": "r²SCAN", "program": "dft", "energy_above_hull_meV_per_atom": 17, "magnetic_order": "none"}, "notes_on_the_results": {"notes": ["The free electrons' plasma energy is 5.59 eV (5.0 along a, 6.4 along b and 5.2 along c). The plasmon is given for light polarised along b, where the crystal conducts best. That polarisation's ε₁ first rises through zero at 2.47 eV, but with an ε₂ of 5.3 that is too damped to count as a plasmon. The lowest zero that is sharp, or has little loss, is the plasmon at 11.98 eV.", "Up to 8 eV, the mean ε₂ of the transitions between bands has a local peak of 15 at 4.6 eV. For light polarised along b, the ε₂ of the transitions between bands is already over 1 at 0.3 eV, the lowest energy that is looked at, so no onset is given. A clear window, in which it stays under 1 just above the plasmon, is looked for only where the plasmon lies under 5 eV.", "At 633 nm, depending on the polarisation, it reflects 65% along a, 69% along b and 65% along c, a contrast of 4 points.", "Between 0.5 and 5 eV, a small sphere of it in water absorbs with its most prominent peak at 2.20 eV, where its cross-section for each volume is 41 μm² per μm³ and ε is −3.0 + 5.0i. The sphere's plasmon needs ε₁ near −3.5 and a small ε₂.", "From 4.85 eV to 5.50 eV, ε₁ is negative for one polarisation and positive for another. But to count as hyperbolic it has to be larger in size than ε₂ in both, and no such range is 0.05 eV wide. Within that stretch it comes nearest at 5.36 eV, where ε is −3.1 + 11i along a, 2.6 + 12i along b and −3.0 + 12i along c.", "The remaining notes are on the crystal's structure and ground state.", "Another structure of this formula, one built by analogy with a form of Sc₃Ir₄In, in space group R-3m, lies 16 meV per atom below the crystal."]}, "run_times": {"this_property": ["r²SCAN single point with independent-particle optics (16 atoms, 210 k-points, 105-point k-mesh for the optics, 274 bands, k·p interpolation between the k-points): 2.4 min on 4 vCPUs (Intel Xeon 6975P-C)."]}}